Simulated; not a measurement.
{"material": "amorphous SiO₂/largely crystalline HfO₂ with an oxide layer of Ti, at 10.9×10¹⁴ cations/cm²", "family": "thinner and thicker dipole layers between amorphous silica and largely crystalline hafnia", "design": {"dopant": "Ti", "codopant": null, "share": 50, "cations": 12}, "added_cations_1e14_per_cm2": {"Ti": 10.88}, "method": "Learned potentials made this structure. NEP89 quenched the two films, and PET-MAD relaxed them, and then, with every mass set to 25 u, melted the middle of the stack at 5000 K, held it at 3200 K for 4.5 ps, cooled it to 1400 K in 9 ps and then to 100 K, and relaxed it. r²SCAN at 500 eV (PAW, Γ point, dipole correction) then relaxed it for up to 12 steps, towards 0.12 eV/Å. Atoms tagged 0 stayed where the potentials put them, and those tagged 2 moved as one body. The undoped stacks' and crystalline oxides' values were calculated beforehand in the DFT code, with the same PAW files. A threshold shift is the vacuum step of a blank, which is the same stack with a layer of HfO₂, less this stack's. The blank's layer has as many cations as this one. What HSE06 adds to the blank is taken from a blank with eight. No cell was tested for whether bonds still join the silica to the hafnia.", "check_against_measurements": "At this dose the method failed its check. With La, Al and Y, mean shifts from the blank were 0.37 V off, where predicting no shift gives 0.29, though the three came out in the measured order. From the stack with no layer, which wasn't the check's zero, they were 0.20 V off. The measured values were interpolated or scaled from other doses, and the other elements and quantities are unchecked at this one. Measured with Ti alone, in other stacks: about +0.25 V for 1 nm of its oxide (Maeng et al., Applied Physics Letters 96, 082905, 2010).", "limits": "There is no silicon channel, gate metal or fixed charge, and the layer was put at the interface by hand. The potentials have no explicit long-range electrostatics. PET-MAD's energies favour large dipoles more than r²SCAN's do, so it probably exaggerates differences between layers. The slab's free faces can set its gap. The melt's height is fixed by an assumed volume for each oxide, which the added thickness mostly repeats.", "note": "This is one small glass. Its step scatters from glass to glass by 0.6 to 1.2 V, depending on the layer, so only the mean of many is a prediction. A state's shares are as the DFT code divides it among the atoms, and another division would give other shares.", "zero_of_the_shifts": "The blank only adds HfO₂ to HfO₂, which should shift nothing, yet its vacuum step lies 0.41 ± 0.05 V from that of the stack with no layer, for an unknown cause. So the zero of these shifts is unsure by about that much, and those from the blank were mostly more negative than the measured ones. This layer's mean shift is negative from the blank and positive from the stack with no layer, so the calculation doesn't show which way it moves a threshold.", "threshold_shift_of_all_cells_V": {"mean": -0.198, "standard_error": 0.073, "cells": 126, "mean_from_the_stack_with_no_layer": 0.211}, "r2SCAN": {"vacuum_step_hafnia_less_silica_eV": -1.255, "slab_gap_eV": 3.129, "highest_filled_state_shares": {"O": 0.95, "Si": 0.0, "Hf": 0.05, "Ti": 0.0}, "lowest_empty_state_shares": {"O": 0.19, "Si": 0.0, "Hf": 0.01, "Ti": 0.8}, "threshold_shift_V": -0.683, "largest_force_left_eV_per_angstrom": 0.085, "dopants": {"Ti": {"effective_coordination_number": 4.45, "oxygen_bond_angstrom": 1.867, "share_of_its_oxygens_on_Si": 0.29, "share_of_its_oxygens_on_Hf": 0.34}}, "Si_O_Si_bridges": 43, "oxygens_on_one_Si": 10, "O_O_bonds": 0}, "structure_from_the_learned_potentials": {"cell_angstrom": [10.5, 10.5, 30.0], "elements": "O O Si O O O O Si O O O Si O O O Si O Si Si O O O O O O O Si O Si Si O O O Si O O Si O Si O Si O O O O Si O O Si O Si O O O O Si O O Si O O Si Si O O Si Si O Si Si O O O Hf O Hf O Hf Hf Hf Hf Hf O O O O O Hf O O O O O O O Hf O Hf O Hf O Hf O O Hf O Hf O Hf O O O Hf O O O O Hf O O O O O Hf O Hf Hf O O O Hf O Hf O O O O Hf O Hf O O O O O O O O Ti Ti O Ti O Ti O O O O Ti O Ti O O O O Ti O O Ti O O O Ti O Ti O Ti O Ti O", "tags": "011101100111100111110100110110010101000001100110000011000111101100001101111222121222221211121211222122211122121111222122121211211211111122222121111111111111111111111111111111111111", "positions_angstrom": [[8.967, 6.445, 8.205], [0.837, 5.649, 14.948], [2.295, 2.993, 11.487], [5.129, 6.58, 9.831], [9.405, 0.626, 8.091], [0.63, 5.558, 17.509], [9.293, 4.91, 10.343], [9.169, 3.607, 6.336], [5.308, 5.463, 5.377], [2.359, 8.055, 15.014], [7.369, 0.9, 12.989], [6.648, 5.898, 13.078], [5.382, 8.944, 10.576], [7.286, 8.563, 7.969], [1.901, 3.538, 7.618], [0.584, 0.505, 12.142], [8.18, 0.288, 10.441], [2.018, 4.365, 8.974], [9.498, 10.425, 9.564], [2.893, 9.45, 9.743], [4.008, 9.13, 7.458], [3.578, 4.759, 9.166], [6.119, 5.39, 7.81], [0.86, 5.498, 8.878], [4.097, 0.249, 11.623], [9.836, 0.445, 13.151], [3.455, 10.267, 8.453], [8.649, 2.662, 11.511], [3.852, 9.243, 11.056], [6.698, 5.622, 6.258], [3.082, 10.198, 5.296], [0.226, 0.292, 10.566], [2.336, 0.606, 7.629], [8.607, 0.983, 14.057], [7.866, 4.524, 5.911], [1.452, 1.847, 12.244], [9.377, 0.523, 6.464], [7.292, 7.122, 5.902], [1.704, 3.716, 6.015], [3.676, 7.601, 5.162], [1.979, 0.696, 6.034], [1.517, 9.842, 12.765], [6.038, 7.127, 12.259], [3.804, 6.419, 7.342], [4.608, 0.813, 8.976], [4.72, 4.315, 14.937], [6.178, 1.849, 10.84], [8.884, 2.026, 6.012], [8.414, 7.812, 8.879], [9.402, 3.874, 7.921], [4.685, 5.792, 8.533], [0.396, 0.261, 5.887], [1.477, 3.441, 10.18], [2.35, 4.184, 12.57], [2.661, 4.949, 5.452], [9.754, 5.168, 8.826], [0.123, 4.007, 5.654], [9.769, 4.746, 12.974], [7.593, 1.416, 11.451], [5.446, 5.15, 13.795], [7.63, 7.455, 10.249], [7.172, 8.71, 6.335], [8.807, 4.266, 11.733], [3.75, 2.619, 10.92], [8.358, 9.813, 5.966], [4.127, 9.036, 5.841], [3.829, 6.07, 5.759], [2.122, 2.226, 5.458], [6.091, 7.516, 10.705], [4.678, 1.358, 10.562], [5.762, 9.239, 5.669], [9.604, 8.831, 9.246], [0.162, 7.439, 13.121], [7.387, 3.087, 19.498], [9.112, 2.06, 19.431], [3.875, 9.369, 23.303], [0.374, 5.488, 24.783], [2.122, 1.533, 24.407], [3.695, 8.379, 19.393], [7.371, 4.125, 23.313], [5.582, 5.884, 20.703], [2.124, 6.785, 24.411], [9.114, 5.535, 22.832], [7.376, 7.933, 24.838], [9.111, 0.285, 22.82], [0.373, 7.931, 24.834], [3.811, 1.679, 20.825], [0.373, 4.122, 23.309], [7.352, 9.619, 21.119], [5.544, 7.452, 19.043], [7.341, 1.697, 21.029], [5.626, 8.255, 23.022], [5.419, 4.746, 19.018], [2.122, 5.534, 22.828], [2.074, 7.213, 19.36], [0.391, 8.417, 19.485], [7.371, 2.68, 24.836], [7.373, 9.371, 23.303], [9.12, 3.009, 23.02], [9.097, 5.833, 20.724], [9.122, 8.255, 23.019], [0.372, 9.37, 23.305], [7.368, 0.238, 24.778], [0.287, 4.425, 21.156], [7.458, 8.477, 19.302], [0.275, 6.958, 20.966], [9.119, 1.534, 24.406], [5.622, 3.008, 23.022], [2.087, 0.58, 20.723], [5.625, 5.537, 22.83], [2.01, 9.698, 19.334], [9.229, 7.162, 18.946], [0.365, 3.141, 19.514], [4.689, 2.748, 14.52], [3.875, 0.235, 24.776], [2.125, 3.006, 23.017], [0.374, 2.678, 24.829], [9.123, 0.527, 20.756], [5.62, 0.286, 22.818], [3.874, 7.93, 24.834], [7.331, 4.409, 21.094], [2.124, 8.255, 23.019], [7.384, 6.955, 20.765], [5.625, 6.784, 24.416], [6.376, 10.234, 18.858], [3.811, 3.149, 19.393], [5.621, 1.531, 24.406], [0.119, 2.716, 17.414], [5.735, 0.336, 16.074], [0.365, 0.238, 24.776], [5.674, 0.598, 20.639], [0.326, 9.652, 21.203], [2.114, 5.775, 20.755], [8.395, 0.274, 15.506], [3.885, 6.912, 20.964], [1.998, 1.916, 19.01], [7.37, 5.488, 24.794], [9.122, 6.786, 24.415], [3.87, 2.678, 24.836], [3.873, 4.122, 23.31], [2.12, 0.283, 22.823], [1.146, 8.096, 17.226], [3.873, 5.488, 24.785], [3.932, 4.372, 21.145], [8.931, 2.504, 14.527], [5.617, 7.167, 15.916], [5.62, 2.18, 19.251], [9.068, 4.557, 19.083], [4.367, 1.498, 15.795], [2.355, 9.411, 16.44], [7.576, 8.839, 17.146], [7.178, 0.204, 17.023], [1.058, 0.198, 16.955], [9.042, 2.694, 16.344], [9.199, 9.697, 19.221], [2.99, 0.465, 15.428], [0.426, 1.7, 20.999], [3.248, 8.088, 12.019], [5.286, 6.016, 17.371], [3.462, 6.318, 17.341], [9.756, 6.256, 14.116], [7.33, 6.237, 17.449], [3.604, 2.394, 17.212], [3.185, 4.85, 15.103], [8.796, 4.408, 16.342], [1.704, 1.826, 16.909], [4.056, 9.644, 20.98], [7.623, 2.069, 17.39], [7.39, 7.37, 16.029], [7.34, 4.856, 12.067], [3.733, 9.19, 17.492], [2.12, 4.376, 19.319], [1.819, 6.53, 16.535], [1.432, 2.675, 15.209], [9.334, 5.797, 17.476], [9.339, 6.951, 15.923], [1.719, 4.147, 14.281], [7.758, 6.525, 14.115], [1.858, 8.195, 13.243], [5.437, 4.483, 16.37]]}, "structure_after_r2SCAN": {"cell_angstrom": [10.5, 10.5, 30.0], "elements": "O O Si O O O O Si O O O Si O O O Si O Si Si O O O O O O O Si O Si Si O O O Si O O Si O Si O Si O O O O Si O O Si O Si O O O O Si O O Si O O Si Si O O Si Si O Si Si O O O Hf O Hf O Hf Hf Hf Hf Hf O O O O O Hf O O O O O O O Hf O Hf O Hf O Hf O O Hf O Hf O Hf O O O Hf O O O O Hf O O O O O Hf O Hf Hf O O O Hf O Hf O O O O Hf O Hf O O O O O O O O Ti Ti O Ti O Ti O O O O Ti O Ti O O O O Ti O O Ti O O O Ti O Ti O Ti O Ti O", "tags": "011101100111100111110100110110010101000001100110000011000111101100001101111222121222221211121211222122211122121111222122121211211211111122222121111111111111111111111111111111111111", "positions_angstrom": [[8.967, 6.445, 8.205], [0.973, 5.566, 14.848], [2.332, 2.975, 11.464], [5.138, 6.588, 9.826], [9.405, 0.626, 8.091], [0.832, 5.402, 17.401], [9.296, 4.901, 10.33], [9.169, 3.607, 6.336], [5.308, 5.463, 5.377], [2.502, 7.961, 14.912], [7.439, 0.856, 12.958], [6.704, 5.877, 13.052], [5.439, 8.953, 10.56], [7.286, 8.563, 7.969], [1.901, 3.538, 7.618], [0.672, 0.449, 12.072], [8.231, 0.257, 10.432], [2.019, 4.37, 8.97], [9.538, 10.407, 9.545], [2.917, 9.446, 9.749], [4.008, 9.13, 7.458], [3.578, 4.764, 9.165], [6.119, 5.39, 7.81], [0.86, 5.498, 8.878], [4.143, 0.237, 11.614], [9.907, 0.306, 13.047], [3.455, 10.267, 8.453], [8.684, 2.633, 11.476], [3.904, 9.235, 11.036], [6.698, 5.622, 6.258], [3.082, 10.198, 5.296], [0.305, 0.271, 10.497], [2.336, 0.606, 7.629], [8.714, 0.863, 13.981], [7.866, 4.524, 5.911], [1.478, 1.831, 12.214], [9.377, 0.523, 6.464], [7.292, 7.122, 5.902], [1.704, 3.716, 6.015], [3.676, 7.601, 5.162], [1.979, 0.696, 6.034], [1.646, 9.811, 12.69], [6.089, 7.122, 12.258], [3.804, 6.419, 7.342], [4.608, 0.813, 8.976], [4.844, 4.236, 14.901], [6.217, 1.825, 10.824], [8.884, 2.026, 6.012], [8.414, 7.812, 8.879], [9.402, 3.874, 7.921], [4.685, 5.792, 8.533], [0.396, 0.261, 5.887], [1.499, 3.438, 10.176], [2.43, 4.162, 12.551], [2.661, 4.949, 5.452], [9.754, 5.168, 8.826], [0.123, 4.007, 5.654], [9.788, 4.702, 12.922], [7.634, 1.387, 11.424], [5.493, 5.137, 13.764], [7.65, 7.448, 10.25], [7.172, 8.71, 6.335], [8.815, 4.232, 11.7], [3.786, 2.608, 10.901], [8.358, 9.813, 5.966], [4.127, 9.036, 5.841], [3.829, 6.07, 5.759], [2.122, 2.226, 5.458], [6.113, 7.509, 10.704], [4.713, 1.35, 10.551], [5.762, 9.239, 5.669], [9.623, 8.816, 9.226], [0.268, 7.393, 13.051], [7.591, 2.903, 19.419], [9.314, 1.872, 19.346], [4.077, 9.17, 23.196], [0.576, 5.289, 24.676], [2.324, 1.333, 24.3], [3.883, 8.193, 19.282], [7.572, 3.926, 23.206], [5.794, 5.713, 20.612], [2.325, 6.586, 24.304], [9.315, 5.336, 22.725], [7.577, 7.734, 24.731], [9.313, 0.085, 22.713], [0.575, 7.732, 24.727], [4.005, 1.502, 20.728], [0.575, 3.923, 23.202], [7.548, 9.428, 21.016], [5.75, 7.292, 18.948], [7.54, 1.512, 20.94], [5.828, 8.056, 22.916], [5.635, 4.587, 18.928], [2.324, 5.335, 22.721], [2.268, 7.025, 19.254], [0.596, 8.238, 19.389], [7.572, 2.481, 24.729], [7.574, 9.172, 23.197], [9.321, 2.81, 22.913], [9.307, 5.648, 20.625], [9.324, 8.056, 22.912], [0.574, 9.171, 23.198], [7.569, 0.039, 24.671], [0.473, 4.236, 21.05], [7.659, 8.302, 19.209], [0.484, 6.774, 20.876], [9.32, 1.335, 24.299], [5.823, 2.809, 22.915], [2.291, 0.392, 20.618], [5.826, 5.338, 22.723], [2.216, 9.516, 19.221], [9.446, 6.988, 18.855], [0.562, 2.946, 19.428], [4.789, 2.686, 14.422], [4.076, 0.036, 24.67], [2.326, 2.806, 22.91], [0.575, 2.479, 24.722], [9.329, 0.342, 20.658], [5.822, 0.086, 22.711], [4.075, 7.73, 24.727], [7.543, 4.231, 21.001], [2.325, 8.056, 22.912], [7.597, 6.773, 20.654], [5.826, 6.585, 24.309], [6.57, 10.077, 18.771], [4.014, 2.976, 19.309], [5.823, 1.332, 24.3], [0.293, 2.569, 17.332], [5.897, 0.251, 16.017], [0.567, 0.038, 24.669], [5.871, 0.426, 20.546], [0.542, 9.467, 21.093], [2.314, 5.596, 20.651], [8.505, 0.105, 15.394], [4.082, 6.732, 20.849], [2.194, 1.728, 18.909], [7.572, 5.289, 24.687], [9.324, 6.586, 24.308], [4.072, 2.478, 24.729], [4.075, 3.922, 23.203], [2.322, 0.083, 22.717], [1.338, 7.939, 17.135], [4.075, 5.288, 24.678], [4.144, 4.188, 21.042], [9.116, 2.363, 14.452], [5.801, 7.067, 15.865], [5.818, 2.011, 19.159], [9.262, 4.383, 18.967], [4.526, 1.397, 15.691], [2.525, 9.281, 16.358], [7.775, 8.728, 17.076], [7.345, 0.086, 16.959], [1.211, 0.047, 16.877], [9.224, 2.59, 16.26], [9.401, 9.519, 19.129], [3.143, 0.358, 15.357], [0.633, 1.513, 20.909], [3.347, 8.03, 11.966], [5.508, 5.896, 17.314], [3.683, 6.219, 17.293], [9.885, 6.188, 14.044], [7.535, 6.133, 17.377], [3.782, 2.284, 17.109], [3.308, 4.766, 15.142], [8.977, 4.307, 16.206], [1.883, 1.668, 16.826], [4.252, 9.46, 20.872], [7.826, 1.94, 17.31], [7.571, 7.28, 15.952], [7.349, 4.817, 12.03], [3.92, 9.03, 17.375], [2.317, 4.194, 19.226], [2.038, 6.383, 16.459], [1.576, 2.552, 15.152], [9.526, 5.652, 17.383], [9.512, 6.847, 15.849], [1.868, 4.056, 14.275], [7.865, 6.471, 14.054], [1.956, 8.144, 13.169], [5.633, 4.363, 16.297]]}, "run_times": ["melt and quench of 2 cells with the learned potential PET-MAD, 64 runs (180 atoms): 2,387 to 5,662 s each on 4 vCPUs (AMD EPYC, Intel Xeon).", "r²SCAN relaxation, 128 runs (180 atoms): 97 to 650 s each on 16 vCPUs (AMD EPYC, Intel Xeon).", "HSE06 single point, 4 runs (180 atoms): 464 to 600 s each on 16 vCPUs (AMD EPYC)."]}